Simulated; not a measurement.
{"formula": "MnCrAsO6", "space_group": "P4_2nm", "property": "refractive index and optical absorption", "method": {"name": "r²SCAN+U by independent particles, moved to HSE06's gap, without excitons, local fields, phonons or spin–orbit coupling", "program": "dft", "known_error": "We have no test on magnets, and in our tests on 54 other crystals with direct gaps over 1.2 eV, it missed the refractive index measured below the gap by 3% on average."}, "notes": ["In a magnet one shift for all transitions is crude, and those within an ion's own shell, which colour many such crystals, are missing.", "The onsets share the error of HSE06's gap. In our tests on 44 magnetic insulators of 3d metals, HSE06 missed the measured gap, mostly an edge of absorption, by 0.7 eV on average, and was usually too wide.", "The remaining notes are on the crystal's structure and ground state.", "In our tests on oxides, the gap in r²SCAN with a U missed measured ones by 0.5 eV on average, and was about as often too wide as too narrow.", "r²SCAN+U can choose the wrong magnetic order, or give one to a crystal that really has none."], "structure": {"cell": {"a": 4.422, "c": 8.652}, "sites": [["Mn", "2a", 0, 0, 0], ["Cr", "2a", 0, 0, 0.3294], ["As", "2a", 0, 0, 0.6639], ["O", "4c", 0.1861, 0.1861, 0.8267], ["O", "4c", 0.1942, 0.1942, 0.5061], ["O", "4c", 0.2041, 0.2041, 0.1601]], "relaxed_in": "r²SCAN+U (U = 1.7 eV on Mn and 1 eV on Cr)", "starting_structure": "a calculated one from the Alexandria database"}, "values": {"refractive_index_at_long_wavelengths": 2.37, "electronic_permittivity": 5.63, "refractive_index_at_589_nm": 2.5, "refractive_index_at_589_nm_by_polarisation": {"across c": 2.44, "along c": 2.62}, "birefringence_at_long_wavelengths": 0.166, "birefringence_at_589_nm": 0.173, "abbe_number": null, "onset_of_direct_absorption_at_1_per_μm_eV": 2.96, "onset_above_band_gap_eV": 0.99, "onset_of_direct_absorption_at_10_per_μm_eV": 3.59, "direct_absorption_at_589_nm_per_μm": 0, "efficiency_of_an_ideal_solar_cell_0.5_μm_thick_by_direct_absorption_percent": 3.3}, "ground_state": {"method": "r²SCAN+U", "program": "dft", "energy_above_hull_meV_per_atom": 1, "magnetic_order": "ferrimagnetic"}, "notes_on_the_results": {"notes": ["Every transition is moved up by 1.20 eV, which makes the least direct gap 2.61 eV, as in HSE06. The band gap in HSE06 is 1.97 eV, and without a phonon or the flip of a spin nothing is absorbed between the two.", "The transition across r²SCAN+U's least direct gap, at Γ, is forbidden or nearly so: its Kane energy 2|p|²/m is under 0.01 eV. The first transition at that point whose mean Kane energy is 1 eV or more lies 1.80 eV higher.", "Direct absorption that is under 1 per μm, but can still matter in a thick piece, begins at the least direct gap of 2.61 eV.", "Some polarisation reaches 1 per μm at 2.92 eV, and at 3.20 eV all of them do, a spread of 0.28 eV. By axis, it is first reached at 2.92 eV across c and 3.20 eV along c.", "Up to 10 eV, the mean ε₂, smoothed, has peaks of 5.0 at 4.5 eV and 6.4 at 7.3 eV.", "The mean index rises by 0.1221 from 656 to 486 nm, for an Abbe number of 12.3, which doesn't count, since the crystal absorbs at or near those wavelengths.", "Sunlight (AM1.5G) offers 15.2 mA/cm² above the band gap of 1.97 eV, of which a film 500 nm thick on a mirror, with no reflection at its front, absorbs 2.2 by direct transitions. With only the radiative loss of a perfect absorber with that gap, a film's efficiency would be 3.3%."]}, "run_times": {"this_property": ["HSE06 single point with band energies (18 atoms, 75 k-points, bands at 6 k-points, spin-polarised): 67 s on 16 vCPUs (AMD EPYC).", "r²SCAN+U single point with independent-particle optics, 2 runs (18 atoms, 294 k-points, spin-polarised): 48 s (1 k-point for the optics, 42 empty bands) and 5.8 min (63 empty bands) on 16 vCPUs (AMD EPYC).", "Together these used 2.1 vCPU-hours."]}}